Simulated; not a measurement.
{"formula": "BaGd2ZnO5", "space_group": "Pnma", "property": "relaxed structure and ground state", "method": {"name": "HSEsol", "program": "dft", "in_general": "The crystal is relaxed with density functional theory in a plane-wave PAW code, using HSEsol, a hybrid of PBEsol with a quarter of exact exchange at short range, with spin. DFT starts from a learned potential's guess (PET-MAD or PET-OMat) where that lies near the starting structure, and from the starting structure too where the guess goes far. A few collinear magnetic orders are tried wherever a moment survives, and the relaxation keeps the starting symmetry unless such an order lowers it. All this is at 0 K, for perfectly ordered crystals, without zero-point energy, spin–orbit coupling, a Hubbard U or long-range dispersion forces. Here r²SCAN relaxes each crystal first and searches its magnetic orders. HSEsol then relaxes it again on a coarser k-mesh, and its energy is corrected to the usual mesh by the change that r²SCAN shows between the two. In HSE06, where we tested it, that leaves an error of about 2 meV per atom in an insulator, and up to 20 in a metal. Where both functionals give a crystal no moments and a gap of over 0.15 eV, and r²SCAN shows that the coarser mesh displaces its structure, that is corrected in the same way.", "caveats": ["HSEsol keeps HSE06's screening length, which HSE06's authors chose partly by its agreement with 13 solids' measured band gaps, and this crystal may have been among them."]}, "structure": {"cell": {"a": 12.352, "b": 5.709, "c": 7.089}, "sites": [["Ba", "4c", 0.0995, 0.25, 0.0765], ["Gd", "4c", 0.2076, 0.25, 0.6192], ["Gd", "4c", 0.4255, 0.25, 0.8987], ["Zn", "4c", 0.3498, 0.25, 0.3091], ["O", "4c", 0.401, 0.25, 0.5702], ["O", "8d", 0.0655, 0.505, 0.6678], ["O", "8d", 0.2248, 0.0037, 0.3548]], "relaxed_in": "HSEsol", "starting_structure": "a measured one from the Crystallography Open Database", "before_relaxation": {"space_group": "Pnma", "cell": {"a": 12.497, "b": 5.776, "c": 7.16}, "sites": [["Ba", "4c", 0.0994, 0.25, 0.0758], ["Gd", "4c", 0.2075, 0.25, 0.6194], ["Gd", "4c", 0.4253, 0.25, 0.898], ["Zn", "4c", 0.351, 0.25, 0.3095], ["O", "4c", 0.3993, 0.25, 0.5745], ["O", "8d", 0.0684, 0.5058, 0.6685], ["O", "8d", 0.2219, 0.0032, 0.3558]]}}, "values": {"volume_Å3_per_atom": 13.89, "density_g_per_cm3": 7.94, "formation_energy_eV_per_atom": -3.007, "band_gap_eV": 4.52, "least_direct_gap_eV": 4.52, "magnetic_order": "antiferromagnetic", "net_spin_moment_μB_per_formula_unit": 0.0, "largest_atomic_spin_moment_μB": 6.87}, "measured": ["Measured at an unlisted temperature: a = 12.497 Å, b = 5.776 Å and c = 7.160 Å (Nakamura et al., Journal of the Ceramic Society of Japan 126, 292, 2018; COD 1549362). The relaxed volume is 3.3% smaller. In the measured cell, the relaxed fractional coordinates put every atom within 0.04 Å of its measured place."], "notes_on_the_results": {"notes": ["Relaxed BaGd₂ZnO₅: space group Pnma, 36 atoms in the primitive cell, 13.89 Å³ per atom, 7.94 g/cm³", "Neighbours: Ba has 11 O at 2.66 to 3.27 Å and 1 Zn at 3.19 Å. Gd1 and Gd2 have 7 O at 2.31 to 2.41 Å and 1 Zn at 2.81 to 3.06 Å. Zn has 5 O (1 at 1.96, 2 at 2.01 and 2 at 2.11 Å) and 2 Gd at 2.81 and 3.06 Å [ZnO₅ square pyramid]. O1 has 1 Zn at 1.96 Å, 2 Gd at 2.35 and 2.41 Å and 3 Ba (1 at 2.66 and 2 at 2.85 Å). O2 and O3 have 1 Zn at 2.01 to 2.11 Å, 3 Gd at 2.31 to 2.37 Å and 2 Ba at 2.87 to 3.27 Å. The shortest Gd–Gd distance is 3.34 Å, Ba–Gd 3.51 Å and Ba–Ba 3.92 Å.", "Formation energy: −3.007 eV per atom, from bcc Ba (space group Im-3m), ferromagnetic hcp Gd (space group P6_3/mmc), hcp Zn (space group P6_3/mmc) and O₂ molecules.", "Magnetism: undecided, since the lowest states are too close to rank with confidence. One has a net moment of 3.5 μB per formula unit, and the results here are for another, which is antiferromagnetic, with no net moment. That doubt is from r²SCAN's search. Spins are opposed in all of the Gd1–Gd2 pairs at 3.34 Å and in none at 3.49 Å. The spins form alternating (001) layers, 1.6 to 2.0 Å apart. The pairs that O bridges at over 140° are Gd–O–Gd at 4.67 Å (164°), all parallel. The moments within atomic spheres, whose radii are about 0.4 of each atom's shortest bond and so grow with it, are Gd1 ±6.87, Gd2 ±6.87 μB. r²SCAN searched the magnetic orders from 52 collinear starts, and its best with opposed spins was then relaxed in HSEsol, as were parallel spins. In HSEsol it lies 2.2 meV per Gd below them. In r²SCAN itself, the best order with opposed spins lies 3.1 meV per Gd below parallel spins.", "r²SCAN had relaxed the crystal to 14.28 Å³ per atom.", "Band gap (HSEsol): 4.52 eV, direct, at Γ. On this structure r²SCAN's gap is 3.50 eV, and direct."]}, "run_times": {"this_calculation": ["The learned potential PET-OMat, first guess at the structure, which DFT may not use (36 atoms): 7 s on 4 vCPUs (AMD EPYC).", "r²SCAN single point, 14 runs (36 atoms, spin-polarised): from 34 s (8 k-points) to 74 s (16 k-points) on 4 vCPUs (AMD EPYC), summing to 11 min.", "r²SCAN single point, 47 runs (spin-polarised): from 8 s (36 atoms, 18 k-points, light settings) to 80 s (36 atoms, 80 k-points) on 16 vCPUs, summing to 17 min.", "r²SCAN relaxation (36 atoms, 16 k-points, spin-polarised, 5 steps): 37 s on 16 vCPUs (AMD EPYC).", "HSEsol single point, 4 runs (36 atoms, 8 k-points, spin-polarised): 5.2 to 7.4 min each on 16 vCPUs, summing to 25 min.", "PBEsol+U single point, 2 runs (36 atoms, 6 k-points, spin-polarised): 12 to 21 s each on 4 vCPUs (AMD EPYC).", "HSEsol relaxation, 2 runs (36 atoms, 8 k-points, spin-polarised, 7 steps): 23 to 27 min each on 16 vCPUs (AMD EPYC).", "r²SCAN single point with band energies, 4 runs (36 atoms, 80 k-points, spin-polarised): from 40 s (bands at 6 k-points) to 3.4 min (bands at 15 k-points) on 16 vCPUs, summing to 10 min.", "HSEsol single point with band energies (36 atoms, 18 k-points, bands at 3 k-points, spin-polarised): 12 min on 32 vCPUs (Intel Xeon).", "Together these used 34 vCPU-hours."]}}